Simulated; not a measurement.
{"formula": "Cs2PdBr2Cl2", "space_group": "Cmmm", "property": "effective masses", "method": {"name": "r²SCAN+rVV10 without spin–orbit coupling or phonons, as the bare bands' conductivity masses, averaged over each edge's carriers at 300 K", "program": "The DFT code and BoltzTraP2 26.3.1"}, "notes": ["A carrier's mass is the harmonic mean over directions.", "The distance to the next band is the least at one k-point, among the states within 0.1 eV of the edge.", "A density-of-states mass gives the effective density of states at 300 K, and can lie under the conductivity mass where a band isn't parabolic.", "Coordinates of k are in the reciprocal axes of the conventional cell.", "The remaining notes are on the crystal's structure and ground state.", "In our tests on compounds of Rh, Ir, Pd, Pt or Au with oxygen or a halogen, the gap in r²SCAN+rVV10 was typically 30 to 50% narrower than HSE06's, which may itself be too wide."], "caution": "Some of these results are doubtful; see the notes after them.", "values": {"electron_mass_mₑ": 1.2, "electron_masses_by_direction_mₑ": {"along a": 0.7, "along b": 0.95, "along c": 39}, "electron_density_of_states_mass_mₑ": 2.3, "effective_density_of_conduction_states_at_300_K_per_cm3": 8.8e+19, "conduction_bottom_at": "zone-boundary point k = (0, 1, 0)", "distance_to_the_next_conduction_band_eV": 3.45, "hole_mass_mₑ": 7.8, "hole_masses_by_direction_mₑ": {"along c": 3.7, "along a": 18, "along b": 18}, "hole_density_of_states_mass_mₑ": 5.8, "effective_density_of_valence_states_at_300_K_per_cm3": 3.5e+20, "valence_top_at": "zone-boundary point k = (0, 1, 0)", "distance_to_the_next_valence_band_eV": 0.09}, "structure": {"cell": {"a": 10.084, "b": 11.137, "c": 4.718}, "sites": [["Cs", "4e", 0.25, 0.25, 0], ["Pd", "2c", 0.5, 0, 0.5], ["Br", "4h", 0.2559, 0, 0.5], ["Cl", "4j", 0, 0.2918, 0.5]], "relaxed_in": "r²SCAN+rVV10", "starting_structure": "a calculated one, made by putting other elements into a structure from the Materials Project or the Crystallography Open Database and relaxing it with the learned potential PET-OMat"}, "ground_state": {"method": "r²SCAN+rVV10", "program": "dft", "energy_above_hull_meV_per_atom": 15, "magnetic_order": "none"}, "notes_on_the_results": {"on_the_method": {"known_error": "We have no test on bands as narrow as its holes', whose masses depend strongly on the functional, and whose real carriers often hop as small polarons."}}, "run_times": {"this_property": ["r²SCAN+rVV10 single point with band energies (7 atoms, 45 k-points, bands at 46 k-points): 7 s on 4 vCPUs (AMD EPYC).", "r²SCAN+rVV10 single point with band energies, 4 runs (7 atoms, 45 k-points): from 7 s (bands at 246 k-points) to 11 s (bands at 320 k-points) on 16 vCPUs (AMD EPYC), summing to 35 s.", "BoltzTraP2, band interpolation and Boltzmann transport (7 atoms, 5 bands, 453 irreducible k-points): 4 s on 4 vCPUs (Intel Xeon).", "Together these used 10 vCPU-minutes."]}}